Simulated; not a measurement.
{"material": "amorphous SiO₂/largely crystalline HfO₂ with an oxide layer of Al, at 10.9×10¹⁴ cations/cm²", "family": "thinner and thicker dipole layers between amorphous silica and largely crystalline hafnia", "design": {"dopant": "Al", "codopant": null, "share": 50, "cations": 12}, "added_cations_1e14_per_cm2": {"Al": 10.88}, "method": "Learned potentials made this structure. NEP89 quenched the two films, and PET-MAD relaxed them, and then, with every mass set to 25 u, melted the middle of the stack at 5000 K, held it at 3200 K for 4.5 ps, cooled it to 1400 K in 9 ps and then to 100 K, and relaxed it. r²SCAN at 500 eV (PAW, Γ point, dipole correction) then relaxed it for up to 12 steps, towards 0.12 eV/Å. Atoms tagged 0 stayed where the potentials put them, and those tagged 2 moved as one body. The undoped stacks' and crystalline oxides' values were calculated beforehand in the DFT code, with the same PAW files. A threshold shift is the vacuum step of a blank, which is the same stack with a layer of HfO₂, less this stack's. The blank's layer has as many cations as this one. What HSE06 adds to the blank is taken from a blank with eight. No cell was tested for whether bonds still join the silica to the hafnia.", "check_against_measurements": "At this dose the method failed its check. With La, Al and Y, mean shifts from the blank were 0.37 V off, where predicting no shift gives 0.29, though the three came out in the measured order. From the stack with no layer, which wasn't the check's zero, they were 0.20 V off. The measured values were interpolated or scaled from other doses, and the other elements and quantities are unchecked at this one. Measured with Al alone, in other stacks: +40 mV for each 10¹⁴/cm² (Suarez-Segovia et al., IEEE Electron Device Letters), and +0.12 V for 0.56 nm of its oxide (Zheng et al., IEEE Transactions on Electron Devices, 2022).", "limits": "There is no silicon channel, gate metal or fixed charge, and the layer was put at the interface by hand. The potentials have no explicit long-range electrostatics. PET-MAD's energies favour large dipoles more than r²SCAN's do, so it probably exaggerates differences between layers. The slab's free faces can set its gap. The melt's height is fixed by an assumed volume for each oxide, which the added thickness mostly repeats.", "note": "This is one small glass. Its step scatters from glass to glass by 0.6 to 1.2 V, depending on the layer, so only the mean of many is a prediction. A state's shares are as the DFT code divides it among the atoms, and another division would give other shares.", "zero_of_the_shifts": "The blank only adds HfO₂ to HfO₂, which should shift nothing, yet its vacuum step lies 0.41 ± 0.05 V from that of the stack with no layer, for an unknown cause. So the zero of these shifts is unsure by about that much, and those from the blank were mostly more negative than the measured ones.", "threshold_shift_of_all_cells_V": {"mean": 0.295, "standard_error": 0.088, "cells": 125, "mean_from_the_stack_with_no_layer": 0.718}, "r2SCAN": {"vacuum_step_hafnia_less_silica_eV": 0.557, "slab_gap_eV": 3.355, "highest_filled_state_shares": {"O": 0.95, "Si": 0.0, "Hf": 0.05, "Al": 0.0}, "lowest_empty_state_shares": {"O": 0.6, "Si": 0.33, "Hf": 0.0, "Al": 0.07}, "threshold_shift_V": -1.569, "largest_force_left_eV_per_angstrom": 0.1, "dopants": {"Al": {"effective_coordination_number": 4.16, "oxygen_bond_angstrom": 1.793, "share_of_its_oxygens_on_Si": 0.47, "share_of_its_oxygens_on_Hf": 0.38}}, "Si_O_Si_bridges": 40, "oxygens_on_one_Si": 16, "O_O_bonds": 0}, "structure_from_the_learned_potentials": {"cell_angstrom": [10.5, 10.5, 29.0], "elements": "O O Si O O O O O O Si Si O Si Si Si O O O Si O O O Si O O O Si Si O O Si O O O Si O Si O O Si O O O O O Si O Si O Si Si O O Si Si Si O O O O O Si O O O O Si Si O O O O Hf O O Hf Hf O O Hf O O O Hf O O O O O O O O O Hf O O O Hf Hf O O Hf O Hf O O Hf O Hf O Hf O O O Hf O Hf Hf O O O O O Hf Hf O Hf Hf Hf Hf O O O O O O Hf O O O O Hf O O O O Al O Al O O O Al O Al O Al Al O Al O O Al O O Al O Al O O Al O Al O", "tags": "011110111000001011111011111000010110111000100010011000110110111011010101211221211111222112112222112221111222212121111222221121121111112211222222111111111111111111111111111111", "positions_angstrom": [[4.499, 5.243, 7.837], [2.047, 2.544, 9.408], [6.51, 4.462, 11.067], [8.894, 5.153, 13.399], [4.91, 6.831, 9.995], [5.368, 9.921, 7.667], [9.922, 3.007, 11.983], [9.874, 9.265, 11.108], [1.446, 7.571, 11.004], [0.792, 3.009, 8.488], [7.914, 2.068, 6.214], [8.447, 5.785, 8.347], [2.76, 0.124, 5.473], [0.438, 2.083, 5.703], [8.031, 6.701, 9.619], [2.792, 8.955, 5.06], [1.134, 5.3, 12.063], [9.462, 6.99, 10.279], [2.247, 6.19, 11.357], [10.035, 7.514, 12.918], [3.483, 6.43, 12.391], [0.823, 3.657, 5.318], [5.498, 8.303, 9.918], [3.716, 0.862, 10.753], [5.814, 9.279, 11.315], [6.073, 0.908, 9.698], [9.059, 2.694, 10.62], [3.788, 9.513, 7.861], [1.086, 4.467, 7.769], [6.609, 2.054, 5.208], [2.963, 7.455, 5.891], [7.037, 8.025, 9.347], [4.731, 3.863, 5.583], [6.145, 4.512, 12.621], [4.32, 5.424, 9.438], [4.02, 1.155, 5.055], [2.345, 1.723, 10.79], [4.288, 6.242, 15.0], [7.229, 5.87, 10.729], [8.201, 5.135, 6.89], [9.337, 1.757, 5.46], [6.716, 5.608, 6.321], [10.034, 0.548, 13.056], [8.079, 3.522, 6.918], [2.84, 0.066, 7.092], [6.01, 0.874, 8.083], [7.593, 3.317, 10.652], [5.057, 2.26, 5.741], [9.622, 5.495, 6.12], [10.166, 0.279, 11.44], [5.253, 0.491, 11.036], [3.342, 8.028, 7.368], [1.396, 0.926, 5.013], [5.08, 5.308, 6.308], [3.788, 7.252, 13.748], [6.795, 4.534, 16.797], [7.493, 1.018, 7.404], [1.13, 0.649, 10.909], [2.809, 5.462, 10.004], [1.676, 6.366, 5.907], [5.197, 4.251, 10.14], [9.152, 6.635, 13.955], [9.935, 3.166, 9.354], [4.261, 6.503, 5.51], [4.137, 9.152, 9.461], [6.067, 7.928, 16.39], [0.707, 5.04, 6.257], [10.378, 7.764, 11.35], [0.707, 1.94, 7.285], [2.333, 2.728, 12.019], [5.08, 1.998, 7.354], [5.694, 1.128, 12.41], [9.034, 4.694, 22.448], [10.475, 2.753, 19.422], [2.73, 8.403, 13.911], [3.783, 2.107, 23.554], [7.283, 2.108, 23.556], [6.014, 1.384, 15.433], [5.532, 6.056, 23.928], [2.233, 8.693, 18.488], [3.82, 2.248, 18.263], [7.518, 5.306, 18.044], [5.513, 5.325, 20.26], [7.841, 1.028, 16.667], [0.279, 8.83, 22.172], [9.035, 3.251, 23.978], [3.782, 8.829, 22.169], [0.068, 4.989, 18.077], [5.504, 10.449, 20.342], [3.786, 6.108, 21.97], [8.885, 1.299, 18.301], [0.301, 7.553, 17.711], [7.277, 8.828, 22.17], [9.027, 9.942, 22.455], [7.28, 6.109, 21.97], [9.028, 0.808, 23.928], [3.361, 3.377, 15.398], [0.14, 6.265, 19.788], [5.53, 9.946, 22.458], [7.287, 3.579, 22.162], [2.031, 3.249, 23.971], [0.292, 0.778, 19.76], [1.974, 4.785, 20.326], [4.122, 1.757, 16.315], [8.97, 4.838, 20.294], [0.283, 6.11, 21.968], [5.535, 4.696, 22.447], [5.531, 0.811, 23.934], [0.279, 7.353, 23.558], [9.108, 7.377, 19.975], [3.781, 7.354, 23.558], [2.087, 10.034, 20.259], [9.026, 8.497, 23.982], [3.786, 10.104, 18.182], [8.77, 3.491, 18.731], [2.078, 1.971, 20.056], [7.366, 6.362, 19.878], [0.281, 2.106, 23.552], [2.03, 6.054, 23.924], [3.785, 3.578, 22.16], [2.031, 0.807, 23.925], [0.278, 0.859, 21.969], [1.885, 7.267, 19.881], [7.333, 0.73, 19.817], [7.277, 7.353, 23.559], [8.68, 9.648, 16.285], [1.856, 3.426, 18.684], [2.03, 9.941, 22.453], [5.512, 8.847, 17.998], [3.642, 5.982, 19.783], [3.11, 5.032, 18.032], [9.068, 10.34, 20.382], [2.517, 8.337, 16.597], [8.975, 1.079, 10.67], [3.788, 0.859, 21.971], [2.03, 8.496, 23.981], [3.707, 0.837, 19.775], [7.811, 2.64, 13.658], [7.278, 0.859, 21.972], [0.283, 3.579, 22.158], [5.528, 8.5, 23.987], [2.034, 4.693, 22.447], [9.031, 6.056, 23.926], [5.533, 3.253, 23.973], [1.327, 2.618, 16.963], [5.313, 7.93, 13.642], [6.72, 8.782, 13.047], [7.65, 7.441, 13.899], [7.415, 4.356, 13.766], [5.236, 4.314, 16.835], [9.262, 1.353, 15.228], [0.553, 3.201, 14.154], [6.694, 1.256, 13.794], [9.752, 6.608, 15.437], [10.251, 9.08, 16.923], [7.588, 10.16, 13.719], [0.996, 3.684, 12.503], [9.415, 10.18, 14.618], [4.084, 7.611, 18.752], [3.638, 5.02, 16.266], [6.961, 5.272, 15.284], [1.743, 5.26, 15.826], [1.58, 3.5, 15.525], [7.752, 3.197, 16.8], [6.677, 8.085, 19.319], [2.228, 9.384, 15.259], [7.241, 2.663, 19.675], [0.41, 6.102, 16.664], [3.066, 0.421, 15.457], [0.426, 9.46, 15.261], [6.116, 6.912, 15.022], [0.609, 10.071, 18.129], [9.593, 2.245, 13.725], [6.487, 0.207, 17.933]]}, "structure_after_r2SCAN": {"cell_angstrom": [10.5, 10.5, 29.0], "elements": "O O Si O O O O O O Si Si O Si Si Si O O O Si O O O Si O O O Si Si O O Si O O O Si O Si O O Si O O O O O Si O Si O Si Si O O Si Si Si O O O O O Si O O O O Si Si O O O O Hf O O Hf Hf O O Hf O O O Hf O O O O O O O O O Hf O O O Hf Hf O O Hf O Hf O O Hf O Hf O Hf O O O Hf O Hf Hf O O O O O Hf Hf O Hf Hf Hf Hf O O O O O O Hf O O O O Hf O O O O Al O Al O O O Al O Al O Al Al O Al O O Al O O Al O Al O O Al O Al O", "tags": "011110111000001011111011111000010110111000100010011000110110111011010101211221211111222112112222112221111222212121111222221121121111112211222222111111111111111111111111111111", "positions_angstrom": [[4.499, 5.243, 7.837], [2.015, 2.534, 9.426], [6.419, 4.409, 11.02], [8.712, 5.154, 13.382], [4.823, 6.821, 10.024], [5.368, 9.921, 7.667], [9.794, 2.99, 11.942], [9.782, 9.254, 11.115], [1.334, 7.558, 11.004], [0.792, 3.009, 8.488], [7.914, 2.068, 6.214], [8.447, 5.785, 8.347], [2.76, 0.124, 5.473], [0.438, 2.083, 5.703], [7.959, 6.678, 9.615], [2.792, 8.955, 5.06], [0.993, 5.242, 11.96], [9.363, 6.979, 10.303], [2.121, 6.162, 11.324], [9.899, 7.48, 12.922], [3.322, 6.395, 12.391], [0.823, 3.657, 5.318], [5.429, 8.282, 9.933], [3.626, 0.839, 10.728], [5.712, 9.267, 11.319], [6.012, 0.896, 9.694], [8.987, 2.68, 10.556], [3.788, 9.513, 7.861], [1.086, 4.467, 7.769], [6.609, 2.054, 5.208], [2.963, 7.455, 5.891], [6.955, 7.996, 9.343], [4.731, 3.863, 5.583], [6.014, 4.476, 12.558], [4.246, 5.42, 9.434], [4.02, 1.155, 5.055], [2.261, 1.702, 10.818], [4.065, 6.224, 14.992], [7.135, 5.816, 10.676], [8.201, 5.135, 6.89], [9.337, 1.757, 5.46], [6.716, 5.608, 6.321], [9.85, 0.56, 13.025], [8.079, 3.522, 6.918], [2.84, 0.066, 7.092], [6.01, 0.874, 8.083], [7.506, 3.283, 10.557], [5.057, 2.26, 5.741], [9.622, 5.495, 6.12], [10.06, 0.275, 11.424], [5.163, 0.476, 11.018], [3.342, 8.028, 7.368], [1.396, 0.926, 5.013], [5.08, 5.308, 6.308], [3.587, 7.24, 13.746], [6.546, 4.518, 16.765], [7.493, 1.018, 7.404], [1.04, 0.635, 10.917], [2.722, 5.478, 9.958], [1.676, 6.366, 5.907], [5.094, 4.216, 10.108], [8.97, 6.63, 13.948], [9.905, 3.159, 9.314], [4.261, 6.503, 5.51], [4.096, 9.154, 9.453], [5.804, 7.934, 16.379], [0.707, 5.04, 6.257], [10.272, 7.754, 11.373], [0.707, 1.94, 7.285], [2.222, 2.702, 12.046], [5.08, 1.998, 7.354], [5.579, 1.139, 12.377], [8.722, 4.726, 22.426], [10.171, 2.783, 19.459], [2.534, 8.4, 13.883], [3.47, 2.139, 23.532], [6.97, 2.14, 23.534], [5.81, 1.39, 15.386], [5.219, 6.088, 23.907], [1.96, 8.714, 18.48], [3.514, 2.262, 18.228], [7.222, 5.313, 18.014], [5.212, 5.356, 20.235], [7.618, 1.024, 16.664], [-0.034, 8.862, 22.15], [8.723, 3.284, 23.956], [3.47, 8.862, 22.147], [-0.193, 5.019, 18.069], [5.202, 10.465, 20.3], [3.474, 6.14, 21.948], [8.626, 1.313, 18.294], [0.069, 7.578, 17.684], [6.964, 8.86, 22.149], [8.715, 9.974, 22.433], [6.968, 6.142, 21.948], [8.716, 0.84, 23.906], [3.08, 3.32, 15.435], [-0.152, 6.293, 19.791], [5.218, 9.978, 22.436], [6.974, 3.612, 22.14], [1.719, 3.281, 23.95], [-0.011, 0.799, 19.741], [1.673, 4.816, 20.299], [3.924, 1.716, 16.324], [8.66, 4.867, 20.266], [-0.03, 6.142, 21.947], [5.223, 4.728, 22.425], [5.219, 0.843, 23.912], [-0.033, 7.385, 23.536], [8.81, 7.393, 19.94], [3.468, 7.386, 23.536], [1.796, 10.058, 20.226], [8.714, 8.53, 23.961], [3.512, 10.143, 18.144], [8.493, 3.509, 18.722], [1.775, 1.992, 20.035], [7.066, 6.383, 19.859], [-0.032, 2.138, 23.53], [1.718, 6.086, 23.903], [3.472, 3.61, 22.138], [1.718, 0.839, 23.903], [-0.034, 0.891, 21.947], [1.596, 7.3, 19.871], [7.036, 0.745, 19.804], [6.965, 7.386, 23.537], [8.461, 9.657, 16.254], [1.55, 3.452, 18.684], [1.718, 9.973, 22.431], [5.224, 8.868, 17.98], [3.349, 6.012, 19.772], [2.865, 5.041, 18.014], [8.767, 10.359, 20.355], [2.295, 8.344, 16.58], [8.914, 1.063, 10.575], [3.476, 0.891, 21.949], [1.718, 8.529, 23.959], [3.402, 0.862, 19.755], [7.644, 2.65, 13.609], [6.966, 0.892, 21.95], [-0.03, 3.611, 22.136], [5.215, 8.533, 23.965], [1.722, 4.725, 22.425], [8.719, 6.088, 23.905], [5.221, 3.286, 23.951], [0.916, 2.663, 16.983], [5.122, 7.908, 13.629], [6.543, 8.764, 13.082], [7.472, 7.432, 13.88], [7.238, 4.356, 13.753], [4.991, 4.261, 16.768], [9.03, 1.36, 15.194], [0.364, 3.191, 14.128], [6.539, 1.266, 13.785], [9.536, 6.608, 15.434], [10.026, 9.09, 16.89], [7.412, 10.155, 13.701], [0.864, 3.654, 12.499], [9.208, 10.194, 14.606], [3.806, 7.65, 18.767], [3.385, 4.99, 16.26], [6.733, 5.265, 15.255], [1.506, 5.255, 15.81], [1.311, 3.486, 15.555], [7.516, 3.197, 16.765], [6.398, 8.108, 19.282], [2.017, 9.382, 15.238], [6.953, 2.674, 19.631], [0.19, 6.111, 16.666], [2.858, 0.421, 15.416], [0.215, 9.47, 15.228], [5.892, 6.9, 15.034], [0.343, 10.102, 18.092], [9.41, 2.244, 13.702], [6.212, 0.23, 17.882]]}, "run_times": ["melt and quench of 2 cells with the learned potential PET-MAD, 64 runs (174 atoms): 3,056 to 6,190 s each on 4 vCPUs (AMD EPYC).", "r²SCAN relaxation, 128 runs (174 atoms): 103 to 1,002 s each on 16 vCPUs (AMD EPYC, Intel Xeon).", "HSE06 single point, 4 runs (174 atoms): 357 to 930 s each on 16 vCPUs (AMD EPYC, Intel Xeon)."]}